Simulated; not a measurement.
{"material": "amorphous SiO₂/largely crystalline HfO₂ with an oxide layer of 75% Ta and 25% Sc", "family": "dipole layers between amorphous silica and largely crystalline hafnia", "design": {"dopant": "Sc", "codopant": "Ta", "share": 75}, "added_cations_1e14_per_cm2": {"Sc": 1.81, "Ta": 5.44}, "method": "Learned potentials made this structure. NEP89 quenched the two films, and PET-MAD relaxed them, and then, with every mass set to 25 u, melted the middle of the stack at 5000 K, held it at 3200 K for 4.5 ps, cooled it to 1400 K in 9 ps and then to 100 K, and relaxed it. r²SCAN at 500 eV (PAW, Γ point, dipole correction) then relaxed it for up to 12 steps, towards 0.12 eV/Å. Atoms tagged 0 stayed where the potentials put them, and those tagged 2 moved as one body. The undoped stacks' and crystalline oxides' values were calculated beforehand in the DFT code, with the same PAW files. A threshold shift is the vacuum step of a blank, which is the same stack with a layer of HfO₂, less this stack's.", "check_against_measurements": "This method missed its check: for six elements, differences between mean shifts were 0.32 V off, where 0.25 was allowed and predicting no change gives 0.44. That supports a large change's direction, and not its size. The other quantities are unchecked. Measured with Sc alone, in other stacks: −0.05 V for a whole film of its oxide, with fixed charge taken out (Adachi et al., ECS Transactions 11(4), 157, 2007).", "limits": "There is no silicon channel, gate metal or fixed charge, and the layer was put at the interface by hand. The potentials have no explicit long-range electrostatics. PET-MAD's energies favour large dipoles more than r²SCAN's do, so it probably exaggerates differences between layers. The slab's free faces can set its gap. The melt's height is fixed by an assumed volume for each oxide, which the added thickness mostly repeats.", "note": "This is one small glass. Its step scatters from glass to glass by 0.6 to 1.2 V, depending on the layer, so only the mean of many is a prediction. A state's shares are as the DFT code divides it among the atoms, and another division would give other shares.", "zero_of_the_shifts": "The blank only adds HfO₂ to HfO₂, which should shift nothing, yet its vacuum step lies 0.26 ± 0.05 V from that of the stack with no layer, for an unknown cause. So the zero of these shifts is unsure by about that much, and those from the blank were mostly more negative than the measured ones. This layer's mean shift is negative from the blank and positive from the stack with no layer, so the calculation doesn't show which way it moves a threshold.", "threshold_shift_of_all_cells_V": {"mean": -0.075, "standard_error": 0.071, "cells": 124, "mean_from_the_stack_with_no_layer": 0.193}, "r2SCAN": {"vacuum_step_hafnia_less_silica_eV": -1.117, "slab_gap_eV": 4.081, "highest_filled_state_shares": {"O": 0.95, "Si": 0.03, "Hf": 0.0, "Ta": 0.01, "Sc": 0.01}, "lowest_empty_state_shares": {"O": 0.37, "Si": 0.01, "Hf": 0.2, "Ta": 0.38, "Sc": 0.04}, "threshold_shift_V": -0.271, "largest_force_left_eV_per_angstrom": 0.054, "dopants": {"Sc": {"effective_coordination_number": 4.84, "oxygen_bond_angstrom": 2.082, "share_of_its_oxygens_on_Si": 0.0, "share_of_its_oxygens_on_Hf": 0.67}, "Ta": {"effective_coordination_number": 4.68, "oxygen_bond_angstrom": 1.909, "share_of_its_oxygens_on_Si": 0.37, "share_of_its_oxygens_on_Hf": 0.44}}, "Si_O_Si_bridges": 43, "oxygens_on_one_Si": 10, "O_O_bonds": 0}, "structure_from_the_learned_potentials": {"cell_angstrom": [10.5, 10.5, 29.0], "elements": "O O O Si O O Si Si O O O O O O Si O O Si Si O O O Si O O Si Si Si Si O O O Si Si O O O O O O O O O Si O Si O O O O O O Si Si Si O Si O Si O Si O O Si O Si Si O O O O O O O Hf O O O Hf O O O Hf O O O O Hf Hf Hf O Hf Hf Hf O Hf Hf O Hf O Hf Hf O O O Hf Hf O O O O O Hf O O O Hf O O O Hf Hf O Hf O Hf Hf O O O O O O O O O Hf O O O O O O O Ta O O O O O Ta Ta O O Sc Sc O O O Ta Ta O O Ta O O O O O O", "tags": "00101011101100111000011000001111010101111000110011001100011111110000110021212221121112122211212111211121221221111212221222212111111222112222121211111111111111111111111111", "positions_angstrom": [[1.993, 1.491, 8.659], [4.124, 2.274, 7.262], [1.448, 0.003, 11.096], [9.264, 4.665, 5.738], [8.599, 8.974, 9.837], [5.684, 2.677, 5.231], [4.727, 9.725, 9.341], [0.55, 4.849, 10.683], [8.61, 1.054, 10.172], [8.797, 4.752, 7.292], [4.778, 0.528, 10.324], [10.01, 5.581, 11.79], [2.145, 7.383, 7.722], [10.11, 0.345, 8.414], [6.193, 5.307, 10.126], [5.462, 9.781, 12.692], [3.417, 3.472, 9.575], [0.971, 0.713, 7.652], [4.201, 2.12, 5.656], [4.209, 0.537, 5.294], [8.827, 8.846, 5.747], [2.062, 5.097, 11.217], [8.706, 10.387, 9.032], [0.707, 1.694, 6.369], [6.186, 9.282, 5.727], [2.077, 8.446, 6.489], [9.853, 7.606, 6.057], [4.667, 9.713, 6.115], [3.506, 4.532, 10.796], [2.362, 6.802, 14.389], [5.977, 3.738, 13.988], [6.543, 4.376, 11.446], [0.854, 7.152, 8.687], [9.239, 2.488, 10.737], [7.365, 2.613, 7.361], [7.175, 6.591, 10.112], [4.688, 10.034, 7.703], [6.003, 8.845, 9.887], [2.186, 9.29, 14.712], [0.924, 8.168, 9.954], [2.42, 8.335, 12.182], [10.065, 7.369, 7.684], [2.804, 2.816, 5.083], [7.881, 3.848, 8.279], [1.274, 2.452, 12.619], [5.634, 3.45, 12.434], [1.689, 9.894, 7.094], [1.978, 3.761, 7.36], [0.181, 3.292, 10.43], [0.542, 5.684, 9.291], [3.549, 8.567, 5.814], [7.71, 10.076, 7.751], [1.715, 0.922, 12.444], [1.802, 8.134, 13.666], [2.926, 2.761, 8.229], [8.186, 3.61, 5.064], [1.425, 3.113, 5.975], [6.485, 4.623, 8.694], [4.817, 0.6, 11.966], [5.803, 1.855, 12.26], [7.356, 8.151, 10.463], [9.163, 2.39, 12.344], [8.757, 3.269, 14.748], [2.048, 9.029, 10.751], [9.304, 6.249, 5.321], [7.235, 2.443, 5.739], [7.643, 9.903, 6.14], [7.726, 0.898, 5.448], [8.412, 3.486, 9.734], [0.958, 3.143, 15.059], [0.268, 4.088, 5.404], [0.856, 7.983, 5.506], [8.296, 4.887, 23.883], [9.428, 8.372, 20.103], [1.752, 3.134, 23.507], [4.097, 3.83, 12.128], [8.294, 1.388, 23.879], [0.28, 10.135, 22.122], [9.667, 8.384, 22.408], [6.935, 5.046, 19.992], [3.348, 8.996, 9.786], [0.278, 3.136, 22.12], [7.534, 7.068, 16.253], [9.122, 6.494, 18.091], [6.577, 2.998, 18.783], [3.003, 10.142, 21.924], [3.903, 8.036, 16.526], [1.753, 10.135, 23.509], [1.753, 6.634, 23.503], [7.003, 6.635, 23.511], [1.42, 1.552, 19.487], [2.748, 2.92, 19.707], [4.419, 8.387, 22.405], [5.142, 8.308, 18.328], [3.047, 8.387, 23.875], [8.278, 10.105, 19.841], [7.941, 6.762, 19.776], [6.678, 1.774, 16.314], [6.999, 3.134, 23.508], [3.863, 6.194, 18.105], [8.266, 3.316, 19.818], [0.28, 5.011, 18.547], [0.604, 1.386, 23.935], [4.135, 3.074, 17.958], [3.047, 4.884, 23.873], [9.666, 1.385, 22.408], [8.202, 10.463, 16.556], [5.856, 8.389, 23.936], [5.529, 3.134, 22.117], [1.068, 7.023, 19.218], [9.011, 1.457, 20.305], [1.566, 9.066, 17.377], [5.322, 1.424, 18.407], [3.005, 6.637, 21.919], [6.256, 7.475, 14.682], [5.531, 6.637, 22.121], [4.414, 1.384, 22.408], [0.606, 4.888, 23.933], [7.56, 10.187, 14.625], [8.254, 10.136, 21.924], [7.002, 10.135, 23.507], [9.665, 4.886, 22.408], [8.297, 8.385, 23.881], [5.504, 4.783, 18.563], [0.606, 8.382, 23.934], [2.846, 6.456, 19.885], [10.393, 8.284, 18.083], [9.71, 1.113, 15.885], [1.527, 3.486, 17.785], [4.397, 1.597, 20.156], [7.108, 0.39, 18.419], [8.253, 6.635, 21.925], [0.281, 6.635, 22.114], [5.854, 4.885, 23.932], [6.859, 8.544, 19.697], [9.541, 3.318, 18.261], [4.418, 4.885, 22.403], [5.853, 1.385, 23.934], [3.0, 3.131, 21.92], [3.045, 1.387, 23.883], [4.268, 4.828, 20.219], [8.251, 3.139, 21.923], [4.141, 8.068, 20.068], [5.533, 10.136, 22.115], [9.236, 6.913, 12.898], [9.465, 4.995, 20.257], [8.622, 6.332, 14.496], [6.559, 8.892, 16.712], [3.342, 0.807, 12.622], [9.055, 8.472, 16.461], [7.098, 3.368, 15.449], [10.314, 2.121, 14.032], [6.433, 6.673, 18.095], [3.649, 4.796, 15.788], [2.586, 3.125, 16.183], [0.362, 1.674, 17.836], [4.573, 10.334, 15.28], [6.872, 4.863, 16.552], [9.629, 10.238, 18.254], [2.943, 9.91, 16.363], [2.87, 6.391, 16.197], [1.176, 6.058, 16.887], [1.694, 4.687, 19.975], [5.946, 9.323, 14.509], [4.309, 10.185, 17.921], [7.892, 7.963, 12.05], [0.614, 0.391, 13.576], [0.175, 7.956, 13.399], [2.236, 1.144, 16.596], [4.602, 5.652, 10.303]]}, "structure_after_r2SCAN": {"cell_angstrom": [10.5, 10.5, 29.0], "elements": "O O O Si O O Si Si O O O O O O Si O O Si Si O O O Si O O Si Si Si Si O O O Si Si O O O O O O O O O Si O Si O O O O O O Si Si Si O Si O Si O Si O O Si O Si Si O O O O O O O Hf O O O Hf O O O Hf O O O O Hf Hf Hf O Hf Hf Hf O Hf Hf O Hf O Hf Hf O O O Hf Hf O O O O O Hf O O O Hf O O O Hf Hf O Hf O Hf Hf O O O O O O O O O Hf O O O O O O O Ta O O O O O Ta Ta O O Sc Sc O O O Ta Ta O O Ta O O O O O O", "tags": "00101011101100111000011000001111010101111000110011001100011111110000110021212221121112122211212111211121221221111212221222212111111222112222121211111111111111111111111111", "positions_angstrom": [[1.993, 1.491, 8.659], [4.124, 2.274, 7.262], [1.516, 0.047, 10.952], [9.264, 4.665, 5.738], [8.628, 8.984, 9.81], [5.684, 2.677, 5.231], [4.764, 9.733, 9.302], [0.59, 4.809, 10.602], [8.587, 1.08, 10.127], [8.797, 4.752, 7.292], [4.818, 0.568, 10.221], [10.05, 5.533, 11.694], [2.145, 7.383, 7.722], [10.11, 0.345, 8.414], [6.187, 5.35, 10.041], [5.575, 9.813, 12.51], [3.451, 3.451, 9.571], [0.971, 0.713, 7.652], [4.201, 2.12, 5.656], [4.209, 0.537, 5.294], [8.827, 8.846, 5.747], [2.084, 5.094, 11.159], [8.704, 10.396, 9.015], [0.707, 1.694, 6.369], [6.186, 9.282, 5.727], [2.077, 8.446, 6.489], [9.853, 7.606, 6.057], [4.667, 9.713, 6.115], [3.534, 4.545, 10.758], [2.592, 6.855, 14.109], [6.104, 3.806, 13.861], [6.57, 4.434, 11.348], [0.854, 7.152, 8.687], [9.271, 2.494, 10.655], [7.365, 2.613, 7.361], [7.181, 6.619, 10.006], [4.688, 10.034, 7.703], [6.027, 8.856, 9.858], [2.332, 9.349, 14.505], [0.921, 8.183, 9.933], [2.565, 8.404, 12.016], [10.065, 7.369, 7.684], [2.804, 2.816, 5.083], [7.881, 3.848, 8.279], [1.39, 2.518, 12.389], [5.693, 3.499, 12.335], [1.689, 9.894, 7.094], [1.978, 3.761, 7.36], [0.208, 3.268, 10.275], [0.575, 5.669, 9.235], [3.549, 8.567, 5.814], [7.71, 10.076, 7.751], [1.816, 0.978, 12.276], [1.944, 8.181, 13.477], [2.926, 2.761, 8.229], [8.186, 3.61, 5.064], [1.425, 3.113, 5.975], [6.48, 4.632, 8.631], [4.905, 0.647, 11.851], [5.876, 1.912, 12.14], [7.381, 8.159, 10.418], [9.235, 2.421, 12.255], [8.978, 3.471, 14.548], [2.092, 9.07, 10.624], [9.304, 6.249, 5.321], [7.235, 2.443, 5.739], [7.643, 9.903, 6.14], [7.726, 0.898, 5.448], [8.407, 3.518, 9.731], [1.159, 3.298, 14.821], [0.268, 4.088, 5.404], [0.856, 7.983, 5.506], [8.518, 5.03, 23.524], [9.658, 8.502, 19.752], [1.974, 3.277, 23.148], [4.144, 3.876, 12.096], [8.516, 1.53, 23.52], [0.502, 10.278, 21.763], [9.889, 8.527, 22.05], [7.163, 5.169, 19.649], [3.371, 9.007, 9.658], [0.5, 3.279, 21.761], [7.763, 7.164, 16.027], [9.32, 6.613, 17.738], [6.797, 3.104, 18.482], [3.225, 10.285, 21.565], [4.149, 8.166, 16.199], [1.975, 10.278, 23.15], [1.975, 6.776, 23.144], [7.225, 6.778, 23.152], [1.648, 1.689, 19.175], [2.968, 3.066, 19.362], [4.641, 8.53, 22.047], [5.368, 8.462, 18.043], [3.269, 8.53, 23.516], [8.522, 10.245, 19.499], [8.161, 6.889, 19.45], [6.928, 1.853, 16.033], [7.221, 3.277, 23.149], [4.078, 6.316, 17.786], [8.502, 3.45, 19.468], [0.51, 5.142, 18.197], [0.826, 1.529, 23.576], [4.369, 3.187, 17.602], [3.269, 5.027, 23.515], [9.888, 1.528, 22.049], [8.395, 10.572, 16.252], [6.078, 8.532, 23.577], [5.751, 3.277, 21.759], [1.266, 7.131, 18.893], [9.258, 1.598, 19.941], [1.821, 9.197, 17.162], [5.534, 1.55, 18.085], [3.227, 6.78, 21.561], [6.458, 7.523, 14.477], [5.753, 6.78, 21.762], [4.636, 1.527, 22.049], [0.828, 5.031, 23.574], [7.731, 10.258, 14.33], [8.476, 10.278, 21.566], [7.224, 10.278, 23.149], [9.887, 5.028, 22.049], [8.519, 8.528, 23.522], [5.734, 4.902, 18.239], [0.828, 8.525, 23.575], [3.052, 6.582, 19.548], [10.623, 8.409, 17.757], [9.895, 1.254, 15.601], [1.782, 3.614, 17.484], [4.619, 1.739, 19.821], [7.307, 0.498, 18.118], [8.475, 6.778, 21.566], [0.503, 6.777, 21.755], [6.076, 5.028, 23.574], [7.097, 8.677, 19.374], [9.77, 3.45, 17.901], [4.64, 5.028, 22.045], [6.075, 1.527, 23.575], [3.222, 3.274, 21.562], [3.267, 1.53, 23.525], [4.476, 4.956, 19.879], [8.473, 3.282, 21.565], [4.355, 8.2, 19.746], [5.755, 10.279, 21.756], [9.366, 6.928, 12.762], [9.685, 5.138, 19.897], [8.813, 6.328, 14.368], [6.771, 9.037, 16.425], [3.432, 0.851, 12.496], [9.268, 8.601, 16.15], [7.32, 3.481, 15.24], [10.484, 2.242, 13.859], [6.63, 6.814, 17.812], [3.896, 4.903, 15.503], [2.828, 3.236, 15.872], [0.589, 1.804, 17.531], [4.777, 10.497, 15.032], [7.066, 4.956, 16.36], [9.855, 10.374, 17.911], [3.159, 10.038, 16.091], [3.125, 6.495, 15.912], [1.401, 6.207, 16.561], [1.905, 4.825, 19.643], [6.123, 9.377, 14.319], [4.509, 10.308, 17.646], [7.954, 7.94, 11.982], [0.748, 0.479, 13.43], [0.322, 7.974, 13.23], [2.428, 1.267, 16.294], [4.597, 5.68, 10.229]]}, "run_times": ["melt and quench of 2 cells with the learned potential PET-MAD, 64 runs (170 atoms): 2,195 to 5,505 s each on 4 vCPUs (AMD EPYC, Intel Xeon).", "r²SCAN relaxation, 126 runs (170 atoms): 146 to 971 s each on 16 vCPUs (AMD EPYC, Intel Xeon).", "HSE06 single point, 4 runs (170 atoms): 446 to 531 s each on 16 vCPUs (AMD EPYC)."]}